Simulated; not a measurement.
{"formula": "Mg3MnO4", "space_group": "Cmmm", "property": "relaxed structure and formation energy", "method": {"name": "r²SCAN+U (U = 1.7 eV on Mn)", "program": "dft", "known_error": "On oxides and halides with a U in our tests, it missed measured formation enthalpies by 0.03 eV per atom and volumes by 1% on average. Its competing phases and elements may have used any of our builds. Put on one zero, their energies agreed within 0.13 meV per atom in nine of ten, but about one magnetic run in fifty ended in another state."}, "notes": ["A learned potential took the relaxation's first steps, and DFT finished it. No distortion of lower symmetry was looked for, except any that an order of spins or orbitals brings, so the crystal may be unstable against one.", "The hull is built from a list of measured and predicted phases of these elements, in the same method. Most of those were relaxed by a learned potential and then loosely by DFT, which in a few left the potential's cell as it was.", "The energies of the metals with a U, and of O₂, F₂ and Cl₂, each have a shift that is fitted to measured formation enthalpies.", "A label such as Mg1 counts that element's sites, in the structure's order.", "The formation energy is relative to hcp Mg, Mn's fitted energy and O₂'s fitted energy.", "Its gap is called direct or indirect in the zone of the magnetic cell, which is twice as large as the crystal's primitive cell and folds its bands.", "In our tests on oxides of divalent Mn or Ni, the gap in r²SCAN with a U was mostly too narrow, by up to 1.8 eV.", "r²SCAN+U can choose the wrong magnetic order, or give one to a crystal that really has none."], "caution": "Some of these results are doubtful; see the notes after them.", "structure": {"cell": {"a": 6.057, "b": 8.551, "c": 3.013}, "sites": [["Mg", "2a", 0, 0, 0], ["Mg", "4f", 0.25, 0.25, 0.5], ["Mn", "2b", 0.5, 0, 0], ["O", "4h", 0.239, 0, 0.5], ["O", "4i", 0, 0.2453, 0]], "relaxed_in": "r²SCAN+U (U = 1.7 eV on Mn)", "before_relaxation": {"source": "a calculated one from the Alexandria database", "space_group": "Cmmm", "cell": {"a": 6.117, "b": 8.658, "c": 3.055}, "sites": [["Mg", "2a", 0, 0, 0], ["Mg", "4f", 0.25, 0.25, 0.5], ["Mn", "2b", 0.5, 0, 0], ["O", "4h", 0.2398, 0, 0.5], ["O", "4i", 0, 0.2449, 0]]}}, "values": {"formation_energy_eV_per_atom": -2.757, "energy_above_hull_meV_per_atom": 21, "band_gap_eV": 3.06, "gap_is_direct": true, "least_direct_gap_eV": 3.06, "density_g_per_cm3": 4.08, "volume_Å3_per_atom": 9.75, "magnetic_order": "antiferromagnetic", "kind_of_order_is_decided_in_this_method": true, "net_moment_μB_per_formula_unit": 0.0, "dimensions_of_bonding": 3, "is_polar": false, "nearest_neighbours_Å": {"Mg–O": 2.09, "Mn–O": 2.18}, "neighbours": {"Mg1": "6 O (4 at 2.09 and 2 at 2.10 Å) [MgO₆ octahedron]", "Mg2": "6 O at 2.14 Å [MgO₆ octahedron]", "Mn": "6 O at 2.18 Å [MnO₆ octahedron]", "O1": "4 Mg (2 at 2.09 and 2 at 2.14 Å) and 2 Mn at 2.18 Å", "O2": "5 Mg (1 at 2.10 and 4 at 2.14 Å) and 1 Mn at 2.18 Å"}, "shortest_distances_of_other_pairs_Å": {"Mg–Mg": 3.01, "Mn–Mn": 3.01, "Mg–Mn": 3.02}, "lowest_mixture_of_other_formulas": [{"formula": "MgO", "space_group": "Fm-3m", "share_of_atoms": 0.75, "formation_energy_eV_per_atom": -3.047, "structure_is_from": "the Materials Project"}, {"formula": "MnO", "space_group": "Fm-3m", "share_of_atoms": 0.25, "formation_energy_eV_per_atom": -1.97, "structure_is_from": "the Materials Project"}], "energy_above_that_mixture_meV_per_atom": 21}, "notes_on_the_results": {"notes": ["Through its 6 O, Mg1 shares edges with 10 Mg and 2 Mn, and corners with 6 Mn. Through its 6 O, Mg2 shares edges with 8 Mg and 4 Mn, and corners with 6 Mg (Mg–O–Mg 176 to 178°). Through its 6 O, Mn shares edges with 10 Mg and 2 Mn, and corners with 6 Mg.", "Another structure of this formula, one from the Materials Project in space group I4/mmm, lies 3 meV per atom above the crystal, which counts as a tie, and has nearly the same volume.", "Occupations of the d shells' natural orbitals, out of 1 for each spin, with U = 1.7 eV on Mn: Mn, majority 1.00 × 4, 0.99 and minority 0.10 × 2, 0.04 × 3."]}, "run_times": {"relaxation_and_ground_state": ["The learned potential PET-OMat, first guess at the structure, which DFT may not use (8 atoms): 8 s on 4 vCPUs (Intel Xeon).", "r²SCAN+U single point, 11 runs (spin-polarised): from 5 s to 11 s (both of those: 16 atoms, 48 k-points, light settings) on 4 vCPUs (AMD EPYC), summing to 75 s.", "r²SCAN+U single point, 2 runs (spin-polarised): 6 s (32 atoms, 32 k-points, light settings) and 8 s (16 atoms, 216 k-points) on 16 vCPUs (AMD EPYC).", "r²SCAN+U relaxation (8 atoms, 120 k-points, spin-polarised, 6 steps): 10 s on 4 vCPUs (AMD EPYC).", "r²SCAN+U relaxation (16 atoms, 216 k-points, spin-polarised, 5 steps): 10 s on 16 vCPUs (AMD EPYC).", "r²SCAN+U single point with band energies, 2 runs (16 atoms, 216 k-points, spin-polarised): 8 s (bands at 5 k-points) and 11 s (bands at 76 k-points) on 16 vCPUs (AMD EPYC).", "Together these used 18 vCPU-minutes."]}}